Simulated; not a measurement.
{"formula": "Ba6Sc2Al4O15", "space_group": "P2/c", "property": "point defect", "of": {"defect": "Ba vacancy", "site": ["Ba", "4g", 0.0276, 0.2475, 0.5884]}, "method": {"name": "r²SCAN supercell at one k-point, searched from several starting structures in PBEsol, corrected for its size, and set against HSE06's band edges", "program": "VASP 6.6.1, with our DFT code for the band edges and the permittivity, and pydefect 0.10.1 for the correction"}, "notes": ["At a charge of 0 or above, the vacancy's holes can bond the anions around it in many ways. So further starting structures brought those anions together, or moved one towards the empty site. The most promising new structures, if any, were also relaxed in r²SCAN, and count where it finds them clearly lower. A still lower one isn't ruled out.", "The remaining notes are on the crystal's structure and ground state.", "The gap in r²SCAN is typically 20 to 30% too narrow, by our tests."], "caution": "Some of these results are doubtful; see the notes after them.", "structure": {"cell": {"a": 7.756, "b": 5.769, "c": 18.067, "beta": 92.02}, "sites": [["Ba", "2e", 0, 0.2347, 0.25], ["Ba", "2f", 0.5, 0.1926, 0.25], ["Ba", "4g", 0.0276, 0.2475, 0.5884], ["Ba", "4g", 0.4987, 0.2533, 0.5806], ["Sc", "4g", 0.2515, 0.2496, 0.4114], ["Al", "4g", 0.2226, 0.2581, 0.7715], ["Al", "4g", 0.2492, 0.2485, 0.0535], ["O", "2e", 0, 0.7205, 0.25], ["O", "4g", 0.0563, 0.2597, 0.1037], ["O", "4g", 0.2366, 0.0038, 0.4965], ["O", "4g", 0.238, 0.4933, 0.9923], ["O", "4g", 0.2444, 0.023, 0.8347], ["O", "4g", 0.2658, 0.4843, 0.3213], ["O", "4g", 0.3174, 0.1839, 0.6902], ["O", "4g", 0.4674, 0.251, 0.0889]], "relaxed_in": "r²SCAN", "starting_structure": "a guess, made by putting other elements into another crystal's structure, and relaxing or resizing it with learned potentials"}, "values": {"host_band_gap_eV": 5.37, "stable_charges": [0, -1, -2], "further_charges_may_be_stable": true, "transition_levels": [{"charges": "0/-1", "above_valence_band_eV": 1.1, "below_conduction_band_eV": 4.27}, {"charges": "-1/-2", "above_valence_band_eV": 1.29, "below_conduction_band_eV": 4.08}], "formation_energy_with_fermi_level_at_valence_band_top_eV": {"0": 3.86, "-1": 4.96, "-2": 6.25}, "formation_energy_with_fermi_level_in_mid_gap_eV": 0.88, "growth_for_these_energies": {"favours_the_defect": "most", "chemical_potentials_from_elements_at_0_K_eV": {"Ba": -4.77}, "in_equilibrium_with": ["O₂ gas at 1000 K and 1 bar", "solid Ba₇Sc₆Al₂O₁₉ from the Materials Project", "solid BaAl₂O₄ from the Materials Project"]}, "opposite_growth": {"chemical_potentials_from_elements_at_0_K_eV": {"Ba": -0.02}, "in_equilibrium_with": ["solid Ba₇Sc₆Al₂O₁₉ from the Materials Project", "solid Ba₄Al₅ from the Materials Project", "solid Ba₃AlO₄ from the Materials Project"], "adds_to_formation_energy_eV": 4.75}, "unpaired_electrons": {"0": 0, "-1": 1, "-2": 0}, "capture_of_a_carrier": {"charge_before": -1, "captures": "electron", "zero_phonon_line_eV": 4.08, "relaxation_energy_eV": 1.44, "mean_phonon_energy_meV": 56, "huang_rhys_factor": 25.9, "classical_barrier_to_nonradiative_capture_eV": 1.2, "emission_peak_if_radiative_eV": 2.64, "emission_width_at_300_K_eV": 0.75}}, "ground_state": {"method": "r²SCAN", "program": "our DFT code", "energy_above_hull_meV_per_atom": 0, "magnetic_order": "none"}, "notes_on_the_results": {"notes": ["Charges from +2 to −2 were calculated, in a supercell of 108 atoms whose images lie 9.7 Å apart. There, at one mean-value k-point, away from Γ, VASP relaxed 58 defect structures with PBEsol, and then, with r²SCAN, the best at each charge that the defect held. A relaxation stops, often at its first step in the second functional, once it is predicted to gain under 4 meV more in the first or 8 meV in the second, and that gain is counted. One that runs out of steps may have up to 50 meV left. The size correction (after Kumagai and Oba) uses a static permittivity of 15 to 23 by axis. Of three sites it is on the one that is lowest at a charge of −2, by 0.00 and 0.16 eV in PBEsol. Its other charges were started only there, and on another site its levels may differ. Of the four sites that Ba has, only three were calculated.", "Aligned by the mean electrostatic potential, HSE06's valence-band top lies 0.77 eV below r²SCAN's, and its conduction-band bottom 0.29 eV above r²SCAN's, whose gap is 4.32 eV with the supercell's settings. Unless it is said below, a deep level stays put while those edges move, so its depth changes by that edge's shift.", "At a charge of −2, its 10 nearest O (at first 2.75 to 3.24 Å away) move by up to 0.6 Å outwards and 0.1 Å inwards, and its 2 nearest Al (at first 3.24 to 3.29 Å away) move about 0.1 Å inwards. At a charge of −1, with one unpaired electron and 90% of the atoms' spin on two O, one O atom nearby moves 1.0 Å away from the site, and then has 1 Al at 1.76 Å and 1 Ba at 2.60 Å. At a charge of 0, one O atom nearby moves 1.4 Å towards the site, and then has 2 Al at 1.80 Å, while one other O atom moves 1.1 Å, and two O have formed a bond of 1.52 Å.", "At a charge of −1 the defect can capture an electron from the conduction-band bottom, which frees 4.08 eV. The atoms then move, by 4.2 amu^½ Å in mass-weighted distance, and give 1.44 eV to phonons, so the emission peaks at 2.64 eV. Of that relaxation, 0.21 eV is the correction for the cell's size, mostly for the ions' polarisation beyond it. The motion and its forces are only those within the cell. By the forces that set off that motion, the phonons' mean energy is 56 meV, and so the Huang–Rhys factor is 26. That makes the band 0.67 eV wide at half its height in the cold, and 0.75 eV at 300 K. The two states' parabolas cross 1.2 eV up, which is the classical barrier to capture without light. Any error in HSE06's gap passes into these energies. Stiff modes rule the phonons' mean energy, so the Huang–Rhys factor is a lower bound. The electron is taken from its band's edge, though by this method it first traps itself in this crystal, by perhaps 0.38 eV, which would lower the zero-phonon line by as much. In our tests in GaN, this method's emission peaks were 0.15 to 0.9 eV too low.", "These further numbers aren't settled. A state at a charge of +1 isn't counted, since a carrier is too loosely held for this method to be trusted on its energy. If it is counted, then by r²SCAN's own states, at +2, +1, 0, −1 and −2, (+1/0) lies 0.13 eV above the valence-band top. A carrier in a wide orbital is counted from its band edge there, and moves with it from r²SCAN to HSE06. The energy of so spread a hole depends on the cell. At its one k-point, the perfect crystal's highest filled level lies 0.03 eV below the valence-band top.", "O₂ is taken as no richer than at 1000 K and 1 bar, and all else is at 0 K. With the Fermi level less than 2.25 eV below the conduction-band bottom its energy is below zero, so it would form until it had pushed the Fermi level back.", "The charge −1 is stable by only 0.10 eV, which is within this method's error, so it may not be stable at all. Only the nearest neighbours are listed, so longer bonds may be left out. HSE06 often makes so wide a gap too narrow, by a few tenths of an eV or, in the widest, by over 2 eV, so levels may lie further from one edge or both than is given, and one just inside the true gap may be missed. The edges' error also passes into the formation energies of charged states, and of those with a shallow or localised carrier."], "on_the_method": {"known_error": "This sort of defect wasn't checked systematically, but donors' levels deeper than 0.1 eV were 0.4 eV from measured ones on average, and anion vacancies' 0.6 eV; formation energies were 0.5 eV off for Schottky and Frenkel pairs, nearly all in halides, and a like calculation of neutral oxygen vacancies was 0.8 eV off."}}, "run_times": {"this_property": ["Our DFT code, r²SCAN single point (54 atoms, 12 k-points): 7 s on 16 vCPUs (AMD EPYC).", "Our DFT code, HSE06 single point with band energies (54 atoms, 8 k-points, bands at 1 k-point): 4.2 min on 32 vCPUs (Intel Xeon).", "Our DFT code, r²SCAN single point with band energies (54 atoms, 30 k-points, bands at 4 k-points): 17 s on 16 vCPUs (Intel Xeon).", "Our DFT code, r²SCAN DFPT Γ-point phonons, permittivity and Born charges with their ground state (54 atoms, 12 k-points, further k-points of its own for the field's response): 2.6 min on 16 vCPUs (AMD EPYC).", "pydefect, finite-size charge corrections, 49 runs: 2 to 13 s each on 4 vCPUs (AMD EPYC), summing to 2.9 min.", "Its runs, timed or not, include those on the perfect crystal, and any on an element, but not those behind its hull of competing phases."]}}